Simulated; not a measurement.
{"series": "Ions by the loss of NEt2 from In(NEt2)X, in the gas", "what_changes": "the ligand X", "about": "These values are gathered from the members' own records, and the series may have further members that aren't given here. A pair of members is compared in the methods that have both. The methods disagree on it if two put it in opposite orders, each by more than any stated margin, and it's otherwise too close to tell if one is within that margin. Signs are counted likewise. A percentage is null where the mean size is within the margin. Agreement between methods doesn't show that they're right.", "quantities": [{"quantity": "the threshold at 0 K of dissociative attachment, with the electron on what is lost, in eV", "methods_and_checks": ["A threshold is the least energy that an electron has to bring for the parts at rest, with no barrier or resonance calculated, and a negative one means that the step gives out energy. Single points in PySCF, in a triple-zeta basis with diffuse functions (quadruple zeta for CCSD(T)), on ωB97X-D3(BJ) structures, with a shared spin–orbit shift and, unless the value is vertical, zero-point energy. A member may never have been made. Each ion has the lowest form that any start reached. Other isomers weren't searched for, and may lie lower. Thresholds of attachment aren't checked against measurements."], "members": [{"member": "e⁻ + InH(NEt2) → InH + NEt2⁻ (X = H)", "ωB97M-V": 0.37, "PBE0-D3(BJ)": 0.45, "r²SCAN-D4": 0.48, "B2GP-PLYP-D3(BJ)": 0.45, "CCSD(T)": 0.37}, {"member": "e⁻ + InMe(NEt2) → InMe + NEt2⁻ (X = Me)", "ωB97M-V": 0.36, "PBE0-D3(BJ)": 0.43, "r²SCAN-D4": 0.45, "B2GP-PLYP-D3(BJ)": 0.41, "CCSD(T)": 0.36}, {"member": "e⁻ + InCl(NEt2) → InCl + NEt2⁻ (X = Cl)", "ωB97M-V": -0.12, "PBE0-D3(BJ)": -0.03, "r²SCAN-D4": -0.02, "B2GP-PLYP-D3(BJ)": -0.09, "CCSD(T)": -0.2}], "agreement": {"margin": 0.05, "all methods": {"on_each_member's_sign": {"agree": 2, "disagree": 0, "too_close_to_tell": 1}, "on_each_pair's_order": {"agree": 2, "disagree": 0, "too_close_to_tell": 1}}, "PBE0-D3(BJ) against ωB97M-V": {"on_each_member's_sign": {"agree": 2, "disagree": 0, "too_close_to_tell": 1}, "on_each_pair's_order": {"agree": 2, "disagree": 0, "too_close_to_tell": 1}, "mean_difference": 0.08, "mean_absolute_difference_as_percent_of_the_mean_size": 28.2, "mean_absolute_difference_in_changes_between_members_as_percent_of_their_mean_size": 4.1}, "r²SCAN-D4 against ωB97M-V": {"on_each_member's_sign": {"agree": 2, "disagree": 0, "too_close_to_tell": 1}, "on_each_pair's_order": {"agree": 2, "disagree": 0, "too_close_to_tell": 1}, "mean_difference": 0.1, "mean_absolute_difference_as_percent_of_the_mean_size": 35.3, "mean_absolute_difference_in_changes_between_members_as_percent_of_their_mean_size": 4.1}, "B2GP-PLYP-D3(BJ) against ωB97M-V": {"on_each_member's_sign": {"agree": 3, "disagree": 0}, "on_each_pair's_order": {"agree": 2, "disagree": 0, "too_close_to_tell": 1}, "mean_difference": 0.0533, "mean_absolute_difference_as_percent_of_the_mean_size": 18.8, "mean_absolute_difference_in_changes_between_members_as_percent_of_their_mean_size": 10.2}, "CCSD(T) against ωB97M-V": {"on_each_member's_sign": {"agree": 3, "disagree": 0}, "on_each_pair's_order": {"agree": 2, "disagree": 0, "too_close_to_tell": 1}, "mean_difference": -0.0267, "mean_absolute_difference_as_percent_of_the_mean_size": 9.4, "mean_absolute_difference_in_changes_between_members_as_percent_of_their_mean_size": 16.3}}}, {"quantity": "the threshold at 0 K of dissociative ionisation, in eV", "methods_and_checks": ["A threshold is the least energy that an electron has to bring for the parts at rest, with no barrier or resonance calculated, and a negative one means that the step gives out energy. Single points in PySCF, in a triple-zeta basis with diffuse functions (quadruple zeta for CCSD(T)), on ωB97X-D3(BJ) structures, with a shared spin–orbit shift and, unless the value is vertical, zero-point energy. A member may never have been made. Each ion has the lowest form that any start reached. Other isomers weren't searched for, and may lie lower. The check that follows covers only the members that are marked as within it. On 16 measured thresholds of dissociative ionisation (of halomethanes, three hydrides and three carbonyls), ωB97M-V is off by a mean of 0.25 eV (2.1%), which passes the limit of 3% that was set beforehand, as do its trends."], "members": [{"member": "e⁻ + InH(NEt2) → InH⁺ + NEt2 + 2 e⁻ (X = H)", "ωB97M-V": 9.06, "PBE0-D3(BJ)": 8.96, "r²SCAN-D4": 8.96, "B2GP-PLYP-D3(BJ)": 9.07, "CCSD(T)": 9.14}, {"member": "e⁻ + InMe(NEt2) → InMe⁺ + NEt2 + 2 e⁻ (X = Me)", "ωB97M-V": 8.42, "PBE0-D3(BJ)": 8.3, "r²SCAN-D4": 8.3, "B2GP-PLYP-D3(BJ)": 8.4, "CCSD(T)": 8.51}], "agreement": {"margin": 0.05, "all methods": {"on_each_member's_sign": {"agree": 2, "disagree": 0}, "on_each_pair's_order": {"agree": 1, "disagree": 0}}, "PBE0-D3(BJ) against ωB97M-V": {"on_each_member's_sign": {"agree": 2, "disagree": 0}, "on_each_pair's_order": {"agree": 1, "disagree": 0}, "mean_difference": -0.11, "mean_absolute_difference_as_percent_of_the_mean_size": 1.3, "mean_absolute_difference_in_changes_between_members_as_percent_of_their_mean_size": 3.1}, "r²SCAN-D4 against ωB97M-V": {"on_each_member's_sign": {"agree": 2, "disagree": 0}, "on_each_pair's_order": {"agree": 1, "disagree": 0}, "mean_difference": -0.11, "mean_absolute_difference_as_percent_of_the_mean_size": 1.3, "mean_absolute_difference_in_changes_between_members_as_percent_of_their_mean_size": 3.1}, "B2GP-PLYP-D3(BJ) against ωB97M-V": {"on_each_member's_sign": {"agree": 2, "disagree": 0}, "on_each_pair's_order": {"agree": 1, "disagree": 0}, "mean_difference": -0.005, "mean_absolute_difference_as_percent_of_the_mean_size": 0.2, "mean_absolute_difference_in_changes_between_members_as_percent_of_their_mean_size": 4.7}, "CCSD(T) against ωB97M-V": {"on_each_member's_sign": {"agree": 2, "disagree": 0}, "on_each_pair's_order": {"agree": 1, "disagree": 0}, "mean_difference": 0.085, "mean_absolute_difference_as_percent_of_the_mean_size": 1.0, "mean_absolute_difference_in_changes_between_members_as_percent_of_their_mean_size": 1.6}}}, {"quantity": "the threshold at 0 K of dissociative attachment, with the electron on what remains, in eV", "methods_and_checks": ["A threshold is the least energy that an electron has to bring for the parts at rest, with no barrier or resonance calculated, and a negative one means that the step gives out energy. Single points in PySCF, in a triple-zeta basis with diffuse functions (quadruple zeta for CCSD(T)), on ωB97X-D3(BJ) structures, with a shared spin–orbit shift and, unless the value is vertical, zero-point energy. A member may never have been made. Each ion has the lowest form that any start reached. Other isomers weren't searched for, and may lie lower. Thresholds of attachment aren't checked against measurements."], "members": [{"member": "e⁻ + InH(NEt2) → InH⁻ + NEt2 (X = H)", "ωB97M-V": 0.77, "PBE0-D3(BJ)": 0.66, "r²SCAN-D4": 0.63, "B2GP-PLYP-D3(BJ)": 0.88, "CCSD(T)": 0.81}, {"member": "e⁻ + InMe(NEt2) → InMe⁻ + NEt2 (X = Me)", "ωB97M-V": 0.91, "PBE0-D3(BJ)": 0.79, "r²SCAN-D4": 0.75, "B2GP-PLYP-D3(BJ)": 0.97, "CCSD(T)": 0.94}], "agreement": {"margin": 0.05, "all methods": {"on_each_member's_sign": {"agree": 2, "disagree": 0}, "on_each_pair's_order": {"agree": 1, "disagree": 0}}, "PBE0-D3(BJ) against ωB97M-V": {"on_each_member's_sign": {"agree": 2, "disagree": 0}, "on_each_pair's_order": {"agree": 1, "disagree": 0}, "mean_difference": -0.115, "mean_absolute_difference_as_percent_of_the_mean_size": 13.7, "mean_absolute_difference_in_changes_between_members_as_percent_of_their_mean_size": 7.1}, "r²SCAN-D4 against ωB97M-V": {"on_each_member's_sign": {"agree": 2, "disagree": 0}, "on_each_pair's_order": {"agree": 1, "disagree": 0}, "mean_difference": -0.15, "mean_absolute_difference_as_percent_of_the_mean_size": 17.9, "mean_absolute_difference_in_changes_between_members_as_percent_of_their_mean_size": 14.3}, "B2GP-PLYP-D3(BJ) against ωB97M-V": {"on_each_member's_sign": {"agree": 2, "disagree": 0}, "on_each_pair's_order": {"agree": 1, "disagree": 0}, "mean_difference": 0.085, "mean_absolute_difference_as_percent_of_the_mean_size": 10.1, "mean_absolute_difference_in_changes_between_members_as_percent_of_their_mean_size": 35.7}, "CCSD(T) against ωB97M-V": {"on_each_member's_sign": {"agree": 2, "disagree": 0}, "on_each_pair's_order": {"agree": 1, "disagree": 0}, "mean_difference": 0.035, "mean_absolute_difference_as_percent_of_the_mean_size": 4.2, "mean_absolute_difference_in_changes_between_members_as_percent_of_their_mean_size": 7.1}}}]}